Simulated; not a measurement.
{"series": "Fluorite oxides with 4 Gd on cation sites and 2 anion vacancies, in a cell of 32 formula units, as a (001) film at +2% strain", "what_changes": "the host", "about": "These values are gathered from the members' own records, and the series may have further members that aren't given here. A pair of members is compared in the methods that have both. The methods disagree on it if two put it in opposite orders, each by more than any stated margin, and it's otherwise too close to tell if one is within that margin. Signs are counted likewise. A percentage is null where the mean size is within the margin. Agreement between methods doesn't show that they're right.", "quantities": [{"quantity": "the monoclinic (P2₁/c) phase's energy over that of the polar phase in the film's named orientation, in meV per formula unit", "methods_and_checks": ["DFT, from structures that the learned potential PET-MAD proposed. Each semilocal functional has its own relaxations, and any other method is a single point on those of r²SCAN+rVV10. A film is a bulk cell, strained from its own composition's stress-free polar phase. This phase takes its lowest orientation on that plane in r²SCAN+rVV10, while the polar one that it's set against isn't turned. The other methods mostly keep that orientation, which needn't be their lowest. The nearest checks against measurements follow, for r²SCAN+rVV10. The tetragonal phase's energy over the monoclinic's at 0 K, against the heats of that change in hot HfO2 and ZrO2: 28% too high on 2 values (mark 30%); the change is 98% off. This missed our marks. Whether the dopants with which one lab found a high remanent polarisation (Y, La, Sr, Ba, Nd, Sm and Er) favour polar over monoclinic HfO2, at 6.25%, more than those with a low one (Al, Ga, In, Mg, Co and Ni): 42 of 42 pairs go the right way. This met our marks. The order within either group wasn't tested. Which way HfO2's phases move with more Y, Sr, Ba, Mg or Ce, against experiment: 5 of 6 go the right way. This met our marks. The wrong one is Mg's."], "members": [{"member": "Hf0.5Zr0.5O2", "note": "The polar phase isn't kept in r²SCAN.", "PBEsol": -55.0, "LDA": -43.6, "HSE06": -62.2}, {"member": "HfO2", "note": "The polar phase isn't kept in r²SCAN.", "PBEsol": -59.2, "LDA": -49.2, "HSE06": -59.7}, {"member": "ZrO2", "note": "Its own record lists a doubt. Of two searches for the stress-free polar phase, before any neutral vacancy was added, the less distorted cell was kept, which lay 16% of the way to another phase or variant. The other, at 45%, was 22 meV per formula unit lower in r²SCAN+rVV10.", "r²SCAN": -66.8, "PBEsol": -67.2, "LDA": -57.0, "HSE06": -80.1}]}, {"quantity": "the tetragonal (P4₂/nmc) phase's energy over that of the polar phase in the film's named orientation, in meV per formula unit", "methods_and_checks": ["DFT, from structures that the learned potential PET-MAD proposed. Each semilocal functional has its own relaxations, and any other method is a single point on those of r²SCAN+rVV10. A film is a bulk cell, strained from its own composition's stress-free polar phase. This phase takes its lowest orientation on that plane in r²SCAN+rVV10, while the polar one that it's set against isn't turned. The other methods mostly keep that orientation, which needn't be their lowest. The nearest checks against measurements follow, for r²SCAN+rVV10. The tetragonal phase's energy over the monoclinic's at 0 K, against the heats of that change in hot HfO2 and ZrO2: 28% too high on 2 values (mark 30%); the change is 98% off. This missed our marks. Whether the dopants with which one lab found a high remanent polarisation (Y, La, Sr, Ba, Nd, Sm and Er) favour polar over monoclinic HfO2, at 6.25%, more than those with a low one (Al, Ga, In, Mg, Co and Ni): 42 of 42 pairs go the right way. This met our marks. The order within either group wasn't tested. Which way HfO2's phases move with more Y, Sr, Ba, Mg or Ce, against experiment: 5 of 6 go the right way. This met our marks. The wrong one is Mg's."], "members": [{"member": "Hf0.5Zr0.5O2", "note": "The polar phase isn't kept in r²SCAN. Its own record lists a doubt. The cell that is listed as tetragonal is so only on average. It has distorted with the cell's own period, and only 24% of the Hf and Zr that could have eight bonds keep them. An undistorted tetragonal phase would lie higher.", "PBEsol": 10.7, "LDA": 3.8, "HSE06": 13.4}, {"member": "HfO2", "note": "The polar phase isn't kept in r²SCAN. Its own record lists a doubt. The cell that is listed as tetragonal is so only on average. It has distorted with the cell's own period, and only 5% of the Hf and Zr that could have eight bonds keep them. An undistorted tetragonal phase would lie higher.", "PBEsol": -5.1, "LDA": -5.0, "HSE06": -4.8}, {"member": "ZrO2", "note": "Its own record lists a doubt. Of two searches for the stress-free polar phase, before any neutral vacancy was added, the less distorted cell was kept, which lay 16% of the way to another phase or variant. The other, at 45%, was 22 meV per formula unit lower in r²SCAN+rVV10. The cell that is listed as tetragonal is so only on average. It has distorted with the cell's own period, and only 14% of the Hf and Zr that could have eight bonds keep them. An undistorted tetragonal phase would lie higher.", "r²SCAN": -30.1, "PBEsol": -29.4, "LDA": -22.8, "HSE06": -31.3}]}, {"quantity": "the best-oriented polar phase's energy over that of the polar phase in the film's named orientation, in meV per formula unit", "methods_and_checks": ["DFT, from structures that the learned potential PET-MAD proposed. Each semilocal functional has its own relaxations, and any other method is a single point on those of r²SCAN+rVV10. A film is a bulk cell, strained from its own composition's stress-free polar phase. This phase takes its lowest orientation on that plane in r²SCAN+rVV10, while the polar one that it's set against isn't turned. The other methods mostly keep that orientation, which needn't be their lowest. The nearest checks against measurements follow, for r²SCAN+rVV10. The tetragonal phase's energy over the monoclinic's at 0 K, against the heats of that change in hot HfO2 and ZrO2: 28% too high on 2 values (mark 30%); the change is 98% off. This missed our marks. Whether the dopants with which one lab found a high remanent polarisation (Y, La, Sr, Ba, Nd, Sm and Er) favour polar over monoclinic HfO2, at 6.25%, more than those with a low one (Al, Ga, In, Mg, Co and Ni): 42 of 42 pairs go the right way. This met our marks. The order within either group wasn't tested. Which way HfO2's phases move with more Y, Sr, Ba, Mg or Ce, against experiment: 5 of 6 go the right way. This met our marks. The wrong one is Mg's."], "members": [{"member": "Hf0.5Zr0.5O2", "note": "The polar phase isn't kept in r²SCAN.", "r²SCAN+rVV10": -16.4, "PBEsol": -15.2, "LDA": -15.5, "HSE06": -14.1}, {"member": "HfO2", "note": "The polar phase isn't kept in r²SCAN.", "r²SCAN+rVV10": -17.1, "PBEsol": -15.8, "LDA": -16.4, "HSE06": -11.8}, {"member": "ZrO2", "note": "Its own record lists a doubt. Of two searches for the stress-free polar phase, before any neutral vacancy was added, the less distorted cell was kept, which lay 16% of the way to another phase or variant. The other, at 45%, was 22 meV per formula unit lower in r²SCAN+rVV10.", "r²SCAN+rVV10": -16.8, "r²SCAN": -16.5, "PBEsol": -15.7, "LDA": -15.9, "HSE06": -16.8}], "agreement": {"margin": 2.0, "all methods": {"on_each_member's_sign": {"agree": 3, "disagree": 0}, "on_each_pair's_order": {"agree": 0, "disagree": 0, "too_close_to_tell": 3}}, "PBEsol against r²SCAN+rVV10": {"on_each_member's_sign": {"agree": 3, "disagree": 0}, "on_each_pair's_order": {"agree": 0, "disagree": 0, "too_close_to_tell": 3}, "mean_difference": 1.2, "mean_absolute_difference_as_percent_of_the_mean_size": 7.2, "mean_absolute_difference_in_changes_between_members_as_percent_of_their_mean_size": null}, "LDA against r²SCAN+rVV10": {"on_each_member's_sign": {"agree": 3, "disagree": 0}, "on_each_pair's_order": {"agree": 0, "disagree": 0, "too_close_to_tell": 3}, "mean_difference": 0.833, "mean_absolute_difference_as_percent_of_the_mean_size": 5.0, "mean_absolute_difference_in_changes_between_members_as_percent_of_their_mean_size": null}, "HSE06 against r²SCAN+rVV10": {"on_each_member's_sign": {"agree": 3, "disagree": 0}, "on_each_pair's_order": {"agree": 0, "disagree": 0, "too_close_to_tell": 3}, "mean_difference": 2.53, "mean_absolute_difference_as_percent_of_the_mean_size": 15.1, "mean_absolute_difference_in_changes_between_members_as_percent_of_their_mean_size": null}}}, {"quantity": "the polar phase's gap, in eV", "methods_and_checks": ["DFT, from structures that the learned potential PET-MAD proposed. Each semilocal functional has its own relaxations, and any other method is a single point on those of r²SCAN+rVV10. A film is a bulk cell, strained from its own composition's stress-free polar phase. The gap counts a defect's level. The nearest checks against measurements follow. The HSE06 gap, against a film of Hf0.5Zr0.5O2: 6% too high on 1 value (mark 10%). This met our marks."], "members": [{"member": "Hf0.5Zr0.5O2", "note": "The polar phase isn't kept in r²SCAN.", "r²SCAN+rVV10": 4.09, "PBEsol": 3.68, "LDA": 3.64, "HSE06": 5.22}, {"member": "HfO2", "note": "The polar phase isn't kept in r²SCAN.", "r²SCAN+rVV10": 4.22, "PBEsol": 3.79, "LDA": 3.73, "HSE06": 5.36}, {"member": "ZrO2", "note": "Its own record lists a doubt. Of two searches for the stress-free polar phase, before any neutral vacancy was added, the less distorted cell was kept, which lay 16% of the way to another phase or variant. The other, at 45%, was 22 meV per formula unit lower in r²SCAN+rVV10.", "r²SCAN+rVV10": 3.87, "r²SCAN": 3.95, "PBEsol": 3.47, "LDA": 3.42, "HSE06": 4.97}], "agreement": {"margin": 0.03, "all methods": {"on_each_member's_sign": {"agree": 3, "disagree": 0}, "on_each_pair's_order": {"agree": 3, "disagree": 0}}, "PBEsol against r²SCAN+rVV10": {"on_each_member's_sign": {"agree": 3, "disagree": 0}, "on_each_pair's_order": {"agree": 3, "disagree": 0}, "mean_difference": -0.413, "mean_absolute_difference_as_percent_of_the_mean_size": 10.2, "mean_absolute_difference_in_changes_between_members_as_percent_of_their_mean_size": 8.6}, "LDA against r²SCAN+rVV10": {"on_each_member's_sign": {"agree": 3, "disagree": 0}, "on_each_pair's_order": {"agree": 3, "disagree": 0}, "mean_difference": -0.463, "mean_absolute_difference_as_percent_of_the_mean_size": 11.4, "mean_absolute_difference_in_changes_between_members_as_percent_of_their_mean_size": 11.4}, "HSE06 against r²SCAN+rVV10": {"on_each_member's_sign": {"agree": 3, "disagree": 0}, "on_each_pair's_order": {"agree": 3, "disagree": 0}, "mean_difference": 1.12, "mean_absolute_difference_as_percent_of_the_mean_size": 27.7, "mean_absolute_difference_in_changes_between_members_as_percent_of_their_mean_size": 11.4}}}, {"quantity": "the barrier to uniform reversal across the cation planes, in meV per formula unit", "methods_and_checks": ["DFT, from structures that the learned potential PET-MAD proposed. Each semilocal functional has its own relaxations, and any other method is a single point on those of r²SCAN+rVV10. A film is a bulk cell, strained from its own composition's stress-free polar phase. A barrier is its top over the starting state, so it leaves out the larger climb from any lower structure on the way. Barriers have no measured values. The nearest checks against measurements follow, for r²SCAN+rVV10. The steepest slope of a uniform reversal's energy against its polarisation, on the route where it's least, against the coercive fields along c of (111) HfO2 films with Ce, Y or Zr: 7.7 times as large on 5 values (mark 50%). This missed our marks. Films switch by nuclei and moving walls."], "members": [{"member": "Hf0.5Zr0.5O2", "note": "The polar phase isn't kept in r²SCAN.", "r²SCAN+rVV10": 168.8, "PBEsol": 166.2, "LDA": 161.4, "HSE06": 197.0}, {"member": "HfO2", "note": "The polar phase isn't kept in r²SCAN.", "r²SCAN+rVV10": 183.3, "PBEsol": 179.7, "LDA": 174.1, "HSE06": 209.3}, {"member": "ZrO2", "note": "No value, as the reversed state relaxed to a structure nearer to the tetragonal phase."}], "agreement": {"margin": 2.0, "all methods": {"on_each_member's_sign": {"agree": 2, "disagree": 0}, "on_each_pair's_order": {"agree": 1, "disagree": 0}}, "PBEsol against r²SCAN+rVV10": {"on_each_member's_sign": {"agree": 2, "disagree": 0}, "on_each_pair's_order": {"agree": 1, "disagree": 0}, "mean_difference": -3.1, "mean_absolute_difference_as_percent_of_the_mean_size": 1.8, "mean_absolute_difference_in_changes_between_members_as_percent_of_their_mean_size": 6.9}, "LDA against r²SCAN+rVV10": {"on_each_member's_sign": {"agree": 2, "disagree": 0}, "on_each_pair's_order": {"agree": 1, "disagree": 0}, "mean_difference": -8.3, "mean_absolute_difference_as_percent_of_the_mean_size": 4.7, "mean_absolute_difference_in_changes_between_members_as_percent_of_their_mean_size": 12.4}, "HSE06 against r²SCAN+rVV10": {"on_each_member's_sign": {"agree": 2, "disagree": 0}, "on_each_pair's_order": {"agree": 1, "disagree": 0}, "mean_difference": 27.1, "mean_absolute_difference_as_percent_of_the_mean_size": 15.4, "mean_absolute_difference_in_changes_between_members_as_percent_of_their_mean_size": 15.2}}}, {"quantity": "the barrier on the lowest free path found, in meV per formula unit", "methods_and_checks": ["DFT, from structures that the learned potential PET-MAD proposed. Each semilocal functional has its own relaxations, and any other method is a single point on those of r²SCAN+rVV10. A film is a bulk cell, strained from its own composition's stress-free polar phase. A barrier is its top over the starting state, so it leaves out the larger climb from any lower structure on the way. On a free path the rows of atoms needn't reverse in step, so its barrier depends on the cell's size. The main method is r²SCAN+rVV10. The other methods have only the saddle that is highest in the main one. Barriers have no measured values. The nearest checks against measurements follow, for r²SCAN+rVV10. The steepest slope of a uniform reversal's energy against its polarisation, on the route where it's least, against the coercive fields along c of (111) HfO2 films with Ce, Y or Zr: 7.7 times as large on 5 values (mark 50%). This missed our marks. Films switch by nuclei and moving walls."], "members": [{"member": "Hf0.5Zr0.5O2", "note": "The polar phase isn't kept in r²SCAN. Not every route had a reversed state to search towards. Its own record lists a doubt. In PBEsol and LDA no saddle was found near the free path's top, so it has no value there.", "r²SCAN+rVV10": 30.0, "HSE06": 28.1}, {"member": "HfO2", "note": "The polar phase isn't kept in r²SCAN. Not every route had a reversed state to search towards.", "r²SCAN+rVV10": 36.7, "PBEsol": 34.7, "LDA": 36.7, "HSE06": 34.8}, {"member": "ZrO2", "note": "Not every route had a reversed state to search towards. Its own record lists a doubt. Of two searches for the stress-free polar phase, before any neutral vacancy was added, the less distorted cell was kept, which lay 16% of the way to another phase or variant. The other, at 45%, was 22 meV per formula unit lower in r²SCAN+rVV10.", "r²SCAN+rVV10": 17.3, "r²SCAN": 16.3, "PBEsol": 19.3, "LDA": 21.0, "HSE06": 16.2}], "agreement": {"margin": 2.0, "all methods": {"on_each_member's_sign": {"agree": 3, "disagree": 0}, "on_each_pair's_order": {"agree": 3, "disagree": 0}}, "HSE06 against r²SCAN+rVV10": {"on_each_member's_sign": {"agree": 3, "disagree": 0}, "on_each_pair's_order": {"agree": 3, "disagree": 0}, "mean_difference": -1.63, "mean_absolute_difference_as_percent_of_the_mean_size": 5.8, "mean_absolute_difference_in_changes_between_members_as_percent_of_their_mean_size": 4.1}, "PBEsol against r²SCAN+rVV10": {"on_each_member's_sign": {"agree": 2, "disagree": 0}, "on_each_pair's_order": {"agree": 1, "disagree": 0}, "mean_difference": 0.0, "mean_absolute_difference_as_percent_of_the_mean_size": 7.4, "mean_absolute_difference_in_changes_between_members_as_percent_of_their_mean_size": 20.6}, "LDA against r²SCAN+rVV10": {"on_each_member's_sign": {"agree": 2, "disagree": 0}, "on_each_pair's_order": {"agree": 1, "disagree": 0}, "mean_difference": 1.85, "mean_absolute_difference_as_percent_of_the_mean_size": 6.9, "mean_absolute_difference_in_changes_between_members_as_percent_of_their_mean_size": 19.1}}}, {"quantity": "the polarisation that reverses across the cation planes, in μC/cm²", "methods_and_checks": ["DFT, from structures that the learned potential PET-MAD proposed. Each semilocal functional has its own relaxations, and any other method is a single point on those of r²SCAN+rVV10. A film is a bulk cell, strained from its own composition's stress-free polar phase. The nearest checks against measurements follow, for r²SCAN+rVV10. The polarisation by the tetragonal route, against spontaneous ones inferred from Y-doped HfO2 films: 12% off on 3 values (mark 20%). This met our marks. That polarisation, against √3 times the remanent one of (111) HfO2 films with Ce, Y or Zr: 2.1 times as large on 5 values (mark 20%); the changes are 46% off; 2 of 2 go the right way. This missed our marks. A remanent value counts only the part of a film that is polar and switches."], "members": [{"member": "Hf0.5Zr0.5O2", "note": "The polar phase isn't kept in r²SCAN.", "r²SCAN+rVV10": 69.6, "PBEsol": 69.4, "LDA": 69.1}, {"member": "HfO2", "note": "The polar phase isn't kept in r²SCAN.", "r²SCAN+rVV10": 69.9, "PBEsol": 70.3, "LDA": 68.7}, {"member": "ZrO2", "note": "No value, as the reversed state relaxed to a structure nearer to the tetragonal phase."}], "agreement": {"margin": 0.3, "all methods": {"on_each_member's_sign": {"agree": 2, "disagree": 0}, "on_each_pair's_order": {"agree": 0, "disagree": 1}}, "PBEsol against r²SCAN+rVV10": {"on_each_member's_sign": {"agree": 2, "disagree": 0}, "on_each_pair's_order": {"agree": 0, "disagree": 0, "too_close_to_tell": 1}, "mean_difference": 0.1, "mean_absolute_difference_as_percent_of_the_mean_size": 0.4, "mean_absolute_difference_in_changes_between_members_as_percent_of_their_mean_size": 200.0}, "LDA against r²SCAN+rVV10": {"on_each_member's_sign": {"agree": 2, "disagree": 0}, "on_each_pair's_order": {"agree": 0, "disagree": 0, "too_close_to_tell": 1}, "mean_difference": -0.85, "mean_absolute_difference_as_percent_of_the_mean_size": 1.2, "mean_absolute_difference_in_changes_between_members_as_percent_of_their_mean_size": 233.3}}}]}